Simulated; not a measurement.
{"formula": "InGa2AlSe6", "space_group": "C2/c", "property": "orbital make-up of the electronic states", "method": {"name": "r²SCAN+rVV10, with Löwdin's projections of the states", "program": "our DFT code", "known_error": "In our tests on 61 crystals, our DFT code and VASP agreed within 0.05 eV on a centre and 1 point on a share nine times in ten, but another choice of orbitals often changes a share by 10 to 60% of itself, and typically moves a centre by 0.1 eV, or by 0.3 for an early metal's d and 0.7 for a metal's p."}, "notes": ["Our DFT code projects the states on free atoms' orbitals, made orthogonal by Löwdin's method, and our own script averages over energy, so counts and shares are approximate.", "A shell's centre is the mean energy of the middle 80% of its filled states, over all its element's atoms, and its marks are the means around their 10% and 90% points. Its count includes its share of the bonds, so a formally empty shell has one too.", "Energies are from the valence-band top, and states are counted down to −17 eV. A shell may have gaps between its marks, so its centre is a mean and needn't be a level. Weight in a distant band can pull a mark far out, and the centre too.", "The shares of the highest filled and the lowest empty state are means over any states that are degenerate with them. Those within 0.3 eV can differ, since a flatter band nearby can outweigh that state.", "The rest of the states lies in shells that aren't named, such as most elements' outer s, or in no orbital, as between the atoms.", "These states are calculated without spin–orbit coupling, which would split In 5p and Se 4p."], "caution": "Some of these results are doubtful; see the notes after them.", "values": {"filled_shells": {"In 5s": {"electrons_per_atom": 1.0, "centre_eV": -6.26, "lower_mark_eV": -12.0, "upper_mark_eV": -3.4}, "In 5p": {"electrons_per_atom": 1.6, "centre_eV": null, "lower_mark_eV": null, "upper_mark_eV": -1.9}, "Ga 4s": {"electrons_per_atom": 1.0, "centre_eV": -7.58, "lower_mark_eV": -13.6, "upper_mark_eV": -4.3}, "Ga 4p": {"electrons_per_atom": 1.7, "centre_eV": null, "lower_mark_eV": null, "upper_mark_eV": -2.0}, "Al 3p": {"electrons_per_atom": 1.7, "centre_eV": null, "lower_mark_eV": null, "upper_mark_eV": -2.0}, "Se 4p": {"electrons_per_atom": 4.5, "centre_eV": -2.72, "lower_mark_eV": -5.9, "upper_mark_eV": -0.7}}, "shares_within_0.3_eV_of_the_valence_band_top_percent": {"Se 4p": 94, "Ga 4p": 1, "In 5s": 1, "In 5p": 1, "the rest": 3}, "shares_within_0.3_eV_of_the_conduction_band_bottom_percent": {"Se 4p": 34, "Ga 4s": 20, "In 5s": 16, "Ga 4p": 2, "Al 3p": 2, "In 5p": 1, "the rest": 26}, "shares_of_the_highest_filled_state_percent": {"Se 4p": 96, "Ga 4p": 1, "In 5p": 1, "the rest": 2}, "shares_of_the_lowest_empty_state_percent": {"Se 4p": 29, "Ga 4s": 21, "In 5s": 16, "Ga 4p": 1, "Al 3p": 1, "the rest": 30}}, "structure": {"cell": {"a": 12.575, "b": 11.524, "c": 6.67, "beta": 102.33}, "sites": [["In", "4e", 0, 0.2362, 0.25], ["Ga", "8f", 0.19, 0.0931, 0.7989], ["Al", "4e", 0, 0.6001, 0.25], ["Se", "8f", 0.1093, 0.4219, 0.1161], ["Se", "8f", 0.132, 0.2696, 0.6188], ["Se", "8f", 0.1292, 0.0788, 0.1113]], "relaxed_in": "r²SCAN+rVV10", "starting_structure": "a calculated one from the Alexandria database"}, "ground_state": {"method": "r²SCAN+rVV10", "program": "our DFT code", "energy_above_hull_meV_per_atom": 68, "magnetic_order": "none"}, "notes_on_the_results": {"notes": ["Part of In 5p lies far down, among the s bands, which pull its lower mark down to −13.4 eV, and can pull its centre too, which comes out at −5.91 eV, so neither is given as a value.", "Part of Ga 4p lies far down, among the s bands, which pull its lower mark down to −13.2 eV, and can pull its centre too, which comes out at −5.78 eV, so neither is given as a value.", "Part of Al 3p lies far down, among the s bands, which pull its lower mark down to −13.5 eV, and can pull its centre too, which comes out at −6.22 eV, so neither is given as a value.", "At the conduction-band bottom the band is so light that few k-points lie near it, so the shares within 0.3 eV of it may be off by 10 points.", "The remaining notes are on the crystal's structure and ground state.", "The crystal's relaxation moved far from the starting structure.", "At its size, the gap in r²SCAN+rVV10 is typically 20 to 40% too narrow, by our tests, and can be under half the real one."]}, "run_times": {"this_property": ["Our DFT code, r²SCAN+rVV10 single point with density of states (20 atoms, 80 k-points, 441-point k-mesh for the density of states): 74 s on 16 vCPUs (AMD EPYC)."]}}